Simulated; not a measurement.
{"formula": "La3Re2O9", "space_group": "P-1", "property": "infrared spectrum", "method": {"name": "r²SCAN, from the harmonic vibrations at Γ and the Born charges", "program": "dft", "known_error": "In our tests of r²SCAN on 200 measured infrared and Raman lines of 41 crystals, half of the frequencies were within 1.6% and nine in ten within 7%, soft ones worst, but no intensity was compared with a measurement."}, "notes": ["By symmetry, the optical modes are 42Ag, seen in Raman spectra alone; and 39Au, seen in infrared spectra alone.", "Only a few kinds of bond are examined in naming a mode's motion, so it may also stretch others.", "The lines are at their harmonic, transverse frequencies. Stability away from Γ wasn't calculated. Intensities are areas, averaged over directions and for a mole of the formula as it's written. A relative one has the largest as 100, and is null where symmetry forbids the line. Only the main shares of the kinetic energy are given.", "The values leave out spin–orbit coupling."], "caution": "Some of these results are doubtful; see the notes after them.", "structure": {"cell": {"a": 5.674, "b": 6.87, "c": 11.158, "alpha": 77.57, "beta": 75.65, "gamma": 69.14}, "sites": [["La", "2i", 0.0043, 0.2229, 0.2691], ["La", "2i", 0.2244, 0.1632, 0.8824], ["La", "2i", 0.2819, 0.5944, 0.3811], ["Re", "2i", 0.3574, 0.1211, 0.5701], ["Re", "2i", 0.49, 0.6103, 0.9096], ["O", "2i", 0.068, 0.1145, 0.7099], ["O", "2i", 0.1175, 0.2518, 0.4608], ["O", "2i", 0.1476, 0.8103, 0.9356], ["O", "2i", 0.1806, 0.5098, 0.1884], ["O", "2i", 0.3029, 0.4152, 0.5904], ["O", "2i", 0.3602, 0.4797, 0.8162], ["O", "2i", 0.3723, 0.8221, 0.576], ["O", "2i", 0.3885, 0.1725, 0.0727], ["O", "2i", 0.416, 0.9402, 0.3144]], "relaxed_in": "r²SCAN", "starting_structure": "a measured one from the Crystallography Open Database"}, "values": {"infrared_active_lines": 39, "strongest_line_cm-1": 600, "its_intensity_km_per_mol": 1165, "total_intensity_km_per_mol": 14366, "highest_polar_longitudinal_frequency_cm-1": 719, "lines": [{"frequency_cm-1": 66, "symmetry": "Au", "relative_intensity": 5, "raman_active": false, "kinetic_energy": "La 55%, Re 38%"}, {"frequency_cm-1": 75, "symmetry": "Ag", "relative_intensity": null, "raman_active": true, "kinetic_energy": "La 71%, O 16%"}, {"frequency_cm-1": 75, "symmetry": "Ag", "relative_intensity": null, "raman_active": true, "kinetic_energy": "La 53%, O 37%"}, {"frequency_cm-1": 78, "symmetry": "Au", "relative_intensity": 1, "raman_active": false, "kinetic_energy": "Re 48%, La 38%"}, {"frequency_cm-1": 85, "symmetry": "Ag", "relative_intensity": null, "raman_active": true, "kinetic_energy": "La 74%, Re 15%"}, {"frequency_cm-1": 91, "symmetry": "Ag", "relative_intensity": null, "raman_active": true, "kinetic_energy": "La 84%"}, {"frequency_cm-1": 96, "symmetry": "Au", "relative_intensity": 8, "raman_active": false, "kinetic_energy": "La 60%, Re 27%"}, {"frequency_cm-1": 103, "symmetry": "Ag", "relative_intensity": null, "raman_active": true, "kinetic_energy": "La 54%, Re 26%, O 20%"}, {"frequency_cm-1": 104, "symmetry": "Au", "relative_intensity": 13, "raman_active": false, "kinetic_energy": "La 57%, Re 30%"}, {"frequency_cm-1": 107, "symmetry": "Au", "relative_intensity": 8, "raman_active": false, "kinetic_energy": "La 72%, Re 23%"}, {"frequency_cm-1": 108, "symmetry": "Ag", "relative_intensity": null, "raman_active": true, "kinetic_energy": "La 73%, Re 22%"}, {"frequency_cm-1": 117, "symmetry": "Ag", "relative_intensity": null, "raman_active": true, "kinetic_energy": "La 92%"}, {"frequency_cm-1": 119, "symmetry": "Au", "relative_intensity": 8, "raman_active": false, "kinetic_energy": "La 71%, Re 19%"}, {"frequency_cm-1": 125, "symmetry": "Au", "relative_intensity": 15, "raman_active": false, "kinetic_energy": "La 72%, Re 17%"}, {"frequency_cm-1": 126, "symmetry": "Ag", "relative_intensity": null, "raman_active": true, "kinetic_energy": "La 64%, Re 20%, O 16%"}, {"frequency_cm-1": 129, "symmetry": "Au", "relative_intensity": 28, "raman_active": false, "kinetic_energy": "La 55%, Re 31%"}, {"frequency_cm-1": 135, "symmetry": "Au", "relative_intensity": 9, "raman_active": false, "kinetic_energy": "La 59%, Re 27%"}, {"frequency_cm-1": 137, "symmetry": "Ag", "relative_intensity": null, "raman_active": true, "kinetic_energy": "La 40%, O 30%, Re 30%"}, {"frequency_cm-1": 150, "symmetry": "Au", "relative_intensity": 39, "raman_active": false, "kinetic_energy": "La 62%, O 22%, Re 16%"}, {"frequency_cm-1": 155, "symmetry": "Ag", "relative_intensity": null, "raman_active": true, "kinetic_energy": "La 53%, O 28%, Re 19%"}, {"frequency_cm-1": 155, "symmetry": "Au", "relative_intensity": 32, "raman_active": false, "kinetic_energy": "La 40%, Re 36%, O 24%"}, {"frequency_cm-1": 162, "symmetry": "Au", "relative_intensity": 45, "raman_active": false, "kinetic_energy": "La 65%, O 25%"}, {"frequency_cm-1": 166, "symmetry": "Ag", "relative_intensity": null, "raman_active": true, "kinetic_energy": "La 55%, O 25%, Re 20%"}, {"frequency_cm-1": 174, "symmetry": "Ag", "relative_intensity": null, "raman_active": true, "kinetic_energy": "La 60%, O 31%"}, {"frequency_cm-1": 177, "symmetry": "Ag", "relative_intensity": null, "raman_active": true, "kinetic_energy": "La 42%, O 32%, Re 26%"}, {"frequency_cm-1": 194, "symmetry": "Au", "relative_intensity": 18, "raman_active": false, "kinetic_energy": "O 74%, La 21%", "motion": "turns ReO₄ groups"}, {"frequency_cm-1": 194, "symmetry": "Ag", "relative_intensity": null, "raman_active": true, "kinetic_energy": "Re 43%, O 33%, La 24%", "motion": "turns Re₂O₁₀ groups"}, {"frequency_cm-1": 203, "symmetry": "Ag", "relative_intensity": null, "raman_active": true, "kinetic_energy": "O 65%, Re 21%", "motion": "stretches La–O"}, {"frequency_cm-1": 210, "symmetry": "Au", "relative_intensity": 5, "raman_active": false, "kinetic_energy": "O 88%", "motion": "bends Re₂O₁₀ groups"}, {"frequency_cm-1": 222, "symmetry": "Ag", "relative_intensity": null, "raman_active": true, "kinetic_energy": "O 60%, Re 21%, La 19%"}, {"frequency_cm-1": 233, "symmetry": "Au", "relative_intensity": 8, "raman_active": false, "kinetic_energy": "O 78%", "motion": "stretches La–O"}, {"frequency_cm-1": 241, "symmetry": "Au", "relative_intensity": 6, "raman_active": false, "kinetic_energy": "O 94%", "motion": "stretches La–O"}, {"frequency_cm-1": 262, "symmetry": "Ag", "relative_intensity": null, "raman_active": true, "kinetic_energy": "O 79%, Re 18%", "motion": "stretches La–O"}, {"frequency_cm-1": 269, "symmetry": "Ag", "relative_intensity": null, "raman_active": true, "kinetic_energy": "O 52%, Re 46%", "motion": "bends Re₂O₁₀ groups"}, {"frequency_cm-1": 275, "symmetry": "Au", "relative_intensity": 25, "raman_active": false, "kinetic_energy": "O 93%", "motion": "stretches La–O"}, {"frequency_cm-1": 275, "symmetry": "Ag", "relative_intensity": null, "raman_active": true, "kinetic_energy": "O 74%, Re 24%", "motion": "stretches La–O"}, {"frequency_cm-1": 279, "symmetry": "Au", "relative_intensity": 6, "raman_active": false, "kinetic_energy": "O 91%", "motion": "bends Re₂O₁₀ groups"}, {"frequency_cm-1": 283, "symmetry": "Ag", "relative_intensity": null, "raman_active": true, "kinetic_energy": "O 49%, Re 45%"}, {"frequency_cm-1": 288, "symmetry": "Ag", "relative_intensity": null, "raman_active": true, "kinetic_energy": "O 86%", "motion": "stretches La–O"}, {"frequency_cm-1": 293, "symmetry": "Au", "relative_intensity": 78, "raman_active": false, "kinetic_energy": "O 84%", "motion": "bends ReO₄ groups"}, {"frequency_cm-1": 298, "symmetry": "Au", "relative_intensity": 40, "raman_active": false, "kinetic_energy": "O 91%", "motion": "stretches La–O"}, {"frequency_cm-1": 306, "symmetry": "Ag", "relative_intensity": null, "raman_active": true, "kinetic_energy": "O 79%, Re 20%", "motion": "stretches La–O"}, {"frequency_cm-1": 311, "symmetry": "Au", "relative_intensity": 16, "raman_active": false, "kinetic_energy": "O 94%", "motion": "bends Re₂O₁₀ groups"}, {"frequency_cm-1": 313, "symmetry": "Ag", "relative_intensity": null, "raman_active": true, "kinetic_energy": "O 86%", "motion": "bends ReO₄ groups"}, {"frequency_cm-1": 321, "symmetry": "Au", "relative_intensity": 89, "raman_active": false, "kinetic_energy": "O 85%", "motion": "bends ReO₄ groups"}, {"frequency_cm-1": 324, "symmetry": "Ag", "relative_intensity": null, "raman_active": true, "kinetic_energy": "O 90%", "motion": "bends Re₂O₁₀ groups"}, {"frequency_cm-1": 343, "symmetry": "Ag", "relative_intensity": null, "raman_active": true, "kinetic_energy": "O 81%, Re 17%", "motion": "bends Re₂O₁₀ groups"}, {"frequency_cm-1": 350, "symmetry": "Au", "relative_intensity": 53, "raman_active": false, "kinetic_energy": "O 87%", "motion": "bends ReO₄ groups"}, {"frequency_cm-1": 358, "symmetry": "Au", "relative_intensity": 39, "raman_active": false, "kinetic_energy": "O 84%", "motion": "bends Re₂O₁₀ groups"}, {"frequency_cm-1": 366, "symmetry": "Ag", "relative_intensity": null, "raman_active": true, "kinetic_energy": "O 88%", "motion": "stretches La–O"}, {"frequency_cm-1": 372, "symmetry": "Au", "relative_intensity": 42, "raman_active": false, "kinetic_energy": "O 92%"}, {"frequency_cm-1": 381, "symmetry": "Ag", "relative_intensity": null, "raman_active": true, "kinetic_energy": "O 90%", "motion": "bends Re₂O₁₀ groups"}, {"frequency_cm-1": 398, "symmetry": "Ag", "relative_intensity": null, "raman_active": true, "kinetic_energy": "O 68%, Re 32%", "motion": "bends ReO₄ groups"}, {"frequency_cm-1": 401, "symmetry": "Au", "relative_intensity": 7, "raman_active": false, "kinetic_energy": "O 97%", "motion": "bends Re₂O₁₀ groups"}, {"frequency_cm-1": 422, "symmetry": "Au", "relative_intensity": 74, "raman_active": false, "kinetic_energy": "O 92%", "motion": "bends Re₂O₁₀ groups"}, {"frequency_cm-1": 431, "symmetry": "Ag", "relative_intensity": null, "raman_active": true, "kinetic_energy": "O 94%", "motion": "bends Re₂O₁₀ groups"}, {"frequency_cm-1": 450, "symmetry": "Ag", "relative_intensity": null, "raman_active": true, "kinetic_energy": "O 97%", "motion": "bends Re₂O₁₀ groups"}, {"frequency_cm-1": 451, "symmetry": "Au", "relative_intensity": 13, "raman_active": false, "kinetic_energy": "O 98%", "motion": "stretches La–O"}, {"frequency_cm-1": 461, "symmetry": "Au", "relative_intensity": 2, "raman_active": false, "kinetic_energy": "O 99%", "motion": "stretches Re–O antisymmetrically"}, {"frequency_cm-1": 465, "symmetry": "Ag", "relative_intensity": null, "raman_active": true, "kinetic_energy": "O 97%", "motion": "bends Re₂O₁₀ groups"}, {"frequency_cm-1": 473, "symmetry": "Au", "relative_intensity": 15, "raman_active": false, "kinetic_energy": "O 99%", "motion": "stretches La–O"}, {"frequency_cm-1": 477, "symmetry": "Ag", "relative_intensity": null, "raman_active": true, "kinetic_energy": "O 97%"}, {"frequency_cm-1": 487, "symmetry": "Ag", "relative_intensity": null, "raman_active": true, "kinetic_energy": "O 99%", "motion": "stretches La–O"}, {"frequency_cm-1": 496, "symmetry": "Au", "relative_intensity": 25, "raman_active": false, "kinetic_energy": "O 98%", "motion": "stretches La–O"}, {"frequency_cm-1": 526, "symmetry": "Ag", "relative_intensity": null, "raman_active": true, "kinetic_energy": "O 97%", "motion": "stretches Re–O antisymmetrically"}, {"frequency_cm-1": 532, "symmetry": "Au", "relative_intensity": 72, "raman_active": false, "kinetic_energy": "O 96%", "motion": "stretches Re–O antisymmetrically"}, {"frequency_cm-1": 545, "symmetry": "Au", "relative_intensity": 23, "raman_active": false, "kinetic_energy": "O 99%", "motion": "stretches Re–O antisymmetrically"}, {"frequency_cm-1": 548, "symmetry": "Ag", "relative_intensity": null, "raman_active": true, "kinetic_energy": "O 97%", "motion": "stretches Re–O antisymmetrically"}, {"frequency_cm-1": 566, "symmetry": "Au", "relative_intensity": 27, "raman_active": false, "kinetic_energy": "O 94%", "motion": "stretches Re–O antisymmetrically"}, {"frequency_cm-1": 568, "symmetry": "Ag", "relative_intensity": null, "raman_active": true, "kinetic_energy": "O 97%", "motion": "stretches Re–O antisymmetrically"}, {"frequency_cm-1": 584, "symmetry": "Ag", "relative_intensity": null, "raman_active": true, "kinetic_energy": "O 95%", "motion": "stretches Re–O antisymmetrically"}, {"frequency_cm-1": 586, "symmetry": "Ag", "relative_intensity": null, "raman_active": true, "kinetic_energy": "O 97%", "motion": "stretches Re–O antisymmetrically"}, {"frequency_cm-1": 594, "symmetry": "Au", "relative_intensity": 96, "raman_active": false, "kinetic_energy": "O 94%", "motion": "stretches Re–O"}, {"frequency_cm-1": 600, "symmetry": "Au", "relative_intensity": 100, "raman_active": false, "kinetic_energy": "O 94%", "motion": "stretches Re–O antisymmetrically"}, {"frequency_cm-1": 624, "symmetry": "Ag", "relative_intensity": null, "raman_active": true, "kinetic_energy": "O 93%", "motion": "stretches Re–O antisymmetrically"}, {"frequency_cm-1": 626, "symmetry": "Au", "relative_intensity": 66, "raman_active": false, "kinetic_energy": "O 97%", "motion": "stretches Re–O"}, {"frequency_cm-1": 637, "symmetry": "Ag", "relative_intensity": null, "raman_active": true, "kinetic_energy": "O 100%", "motion": "stretches Re–O symmetrically"}, {"frequency_cm-1": 656, "symmetry": "Au", "relative_intensity": 72, "raman_active": false, "kinetic_energy": "O 96%", "motion": "stretches Re–O"}, {"frequency_cm-1": 708, "symmetry": "Au", "relative_intensity": 6, "raman_active": false, "kinetic_energy": "O 95%", "motion": "stretches Re–O"}, {"frequency_cm-1": 749, "symmetry": "Ag", "relative_intensity": null, "raman_active": true, "kinetic_energy": "O 99%", "motion": "stretches Re–O symmetrically"}, {"frequency_cm-1": 767, "symmetry": "Ag", "relative_intensity": null, "raman_active": true, "kinetic_energy": "O 99%", "motion": "stretches Re–O symmetrically"}]}, "ground_state": {"method": "r²SCAN", "program": "dft", "energy_above_hull_meV_per_atom": 0, "magnetic_order": "none"}, "notes_on_the_results": {"notes": ["The second strongest line, at 594 cm⁻¹, is 96% as strong as the strongest, so a small error could make them change places.", "The Born charges, as means over directions and each element's atoms, are 4.56 for La, 4.31 for Re and −2.48 for O. A line's dipole needn't follow from the mean Born charges, since their principal values run from 2.95 to 5.81 for La, from 0.22 to 5.68 for Re and from −4.35 to −1.06 for O.", "The remaining notes are on the crystal's structure and ground state.", "In r²SCAN, a gap as narrow as this crystal's is often half the real one, or less."]}, "run_times": {"this_property": ["r²SCAN DFPT Γ-point phonons, permittivity and Born charges with their ground state (28 atoms, 112 k-points, further k-points of its own for the field's response): 9.1 min on 16 vCPUs (AMD EPYC)."]}}